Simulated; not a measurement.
{"formula": "Cu2BeSiS4", "space_group": "I-42m", "property": "point defect", "of": {"defect": "Mg on Cu's site"}, "method": {"name": "r²SCAN supercell at one k-point, searched from several starting structures in PBEsol, corrected for its size, and set against HSE06's band edges", "program": "VASP 6.6.1, with our DFT code for the band edges and the permittivity, and pydefect 0.10.1 for the correction"}, "notes": ["Charges from +1 to −1 were calculated, in a supercell of 48 atoms whose images lie 9.5 Å apart. There, at one mean-value k-point, away from Γ, VASP relaxed eleven defect structures with PBEsol, and then, with r²SCAN, the best at each charge that the defect held. A relaxation stops, often at its first step in the second functional, once it is predicted to gain under 4 meV more in the first or 8 meV in the second, and that gain is counted. One that runs out of steps may have up to 50 meV left. The size correction (after Kumagai and Oba) uses a static permittivity of 8.3 to 8.8 by axis.", "The remaining notes are on the crystal's structure and ground state.", "r²SCAN puts Cu's and Ag's filled d levels too high, so such a compound's gap is typically 0.6 to 1.1 eV too narrow, and can close."], "caution": "Some of these results are doubtful; see the notes after them.", "structure": {"cell": {"a": 5.005, "c": 10.596}, "sites": [["Cu", "4d", 0, 0.5, 0.25], ["Be", "2a", 0, 0, 0], ["Si", "2b", 0, 0, 0.5], ["S", "8i", 0.2493, 0.2493, 0.1158]], "relaxed_in": "r²SCAN", "starting_structure": "a calculated one, made by putting other elements into a structure from the Materials Project or the Crystallography Open Database and relaxing it with the learned potential PET-OMat"}, "values": {"host_band_gap_eV": 2.71, "stable_charges": null, "transition_levels": [{"charges": "+1/0", "above_valence_band_eV": null, "below_conduction_band_eV": null}, {"charges": "0/-1", "above_valence_band_eV": null, "below_conduction_band_eV": null}], "formation_energy_with_fermi_level_at_valence_band_top_eV": {"+1": 0.19, "0": null, "-1": 4.71}, "formation_energy_with_fermi_level_in_mid_gap_eV": null, "growth_for_these_energies": {"favours_the_defect": "most", "chemical_potentials_from_elements_at_0_K_eV": {"Mg": -2.51, "Cu": -0.03}, "in_equilibrium_with": ["the phases into which the crystal would decompose, in its place", "solid Cu₄Si from our own calculations", "solid SiS₂ from the Materials Project", "solid Cu₅Si₂S₇ (structure by analogy)", "solid Mg₂SiS₄ from the Materials Project"]}, "unpaired_electrons": {"+1": 0, "0": 1, "-1": 0}}, "ground_state": {"method": "r²SCAN", "program": "our DFT code", "energy_above_hull_meV_per_atom": 35, "magnetic_order": "none"}, "notes_on_the_results": {"notes": ["Aligned by the mean electrostatic potential, HSE06's valence-band top lies 0.72 eV below r²SCAN's, and its conduction-band bottom 0.12 eV above r²SCAN's, whose gap is 1.88 eV with the supercell's settings. Unless it is said below, a deep level stays put while those edges move, so its depth changes by that edge's shift.", "The charges' crossing (+1/−1) lies 2.26 eV above the valence-band top.", "At a charge of +1, it has 4 S at 2.36 Å, where Cu had 4 S at 2.27 Å. At a charge of −1, it has 4 S at 2.29 to 2.51 Å and 1 Si at 2.76 Å, where Cu had 4 S at 2.27 Å, and lies 0.4 Å off the site. At a charge of 0 the defect has the localised electron. 28% of its orbital is on one Si, with 31% in all on two S nearby. The Si's 4 bonds to S, of 2.15 to 2.18 Å, lengthen by between 0.08 and 0.14 Å.", "These energies put the crystal 20 meV per atom above its competing phases of other formulas, which is within the functional's error, so it is taken as level with them, which narrows the chemical potentials' range or fixes them.", "The following capture's numbers are only for information, and aren't settled, since the energy of one of its two charges isn't. At a charge of 0 the defect can capture a hole from the valence-band top, which frees 2.11 eV. The atoms then move, by 2.8 amu^½ Å in mass-weighted distance, and give 0.76 eV to phonons, so the emission peaks at 1.34 eV. Of that relaxation, 0.07 eV is the correction for the cell's size, mostly for the ions' polarisation beyond it. The motion and its forces are only those within the cell. By the forces that set off that motion, the phonons' mean energy is 39 meV, and so the Huang–Rhys factor is 19. That makes the band 0.41 eV wide at half its height in the cold, and 0.51 eV at 300 K. The two states' parabolas cross 0.59 eV up, which is the classical barrier to capture without light. Any error in HSE06's gap passes into these energies.", "At a charge of 0 the electron is loosely trapped. In our tests such ones came out up to 1.1 eV deeper than in HSE06, so that charge's energy and levels aren't settled. That charge may be the lowest in mid-gap, so the energy there isn't settled.", "These numbers aren't settled, and are only for information. The charges that came out stable are +1, 0 and −1. With the Fermi level at the valence-band top, the formation energy came out at 2.30 eV at a charge of 0. A localised carrier's energy is from an orbital of the distorted cell without it, and moves with its band edge from r²SCAN to HSE06. Counted from the valence-band top, the runs put the level (+1/0) at 2.10 eV and the level (0/−1) at 2.41 eV. In mid-gap the formation energy came out at 1.55 eV.", "Only the nearest neighbours are listed, so longer bonds may be left out. HSE06 often makes so wide a gap too narrow, by a few tenths of an eV or, in the widest, by over 2 eV, so levels may lie further from one edge or both than is given, and one just inside the true gap may be missed. The edges' error also passes into the formation energies of charged states, and of those with a shallow or localised carrier.", "The remaining notes are on the crystal's structure and ground state.", "The crystal lies 35 meV per atom above another structure of this formula, one from our own calculations in space group I-4."], "on_the_method": {"known_error": "Twenty donors' levels were 0.15 eV from measured ones on average, but the seven deeper than 0.1 eV were 0.4 off and the worst 1.4; formation energies were 0.5 eV off for Schottky and Frenkel pairs, nearly all in halides, and a like calculation of neutral oxygen vacancies was 0.8 eV off."}}, "run_times": {"this_property": ["Our DFT code, r²SCAN single point (8 atoms, 75 k-points): 7 s on 4 vCPUs (AMD EPYC).", "Our DFT code, HSE06 single point with band energies (8 atoms, 75 k-points, bands at 4 k-points): 46 s on 16 vCPUs (AMD EPYC).", "Our DFT code, r²SCAN single point with band energies (8 atoms, 147 k-points, bands at 4 k-points): 11 s on 4 vCPUs (AMD EPYC).", "Our DFT code, r²SCAN DFPT Γ-point phonons, permittivity and Born charges with their ground state (8 atoms, 128 k-points, further k-points of its own for the field's response): 20 s on 16 vCPUs (AMD EPYC).", "pydefect, finite-size charge corrections, 13 runs: 2 to 3 s each on 4 vCPUs (AMD EPYC), summing to 30 s.", "Its runs, timed or not, include those on the perfect crystal, and any on an element, but not those behind its hull of competing phases."]}}